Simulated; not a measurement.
{"title": "Selective deposition: the packing of a layer of aniline on amorphous WO₃ with 4.1 OH per nm² (a model of tungsten's native oxide)", "series": [{"series": "Selective deposition: a layer of aniline on each surface", "what_changes": "the surface"}, {"series": "Selective deposition: a layer of each inhibitor on amorphous WO₃ with 4.1 OH per nm² (a model of tungsten's native oxide)", "what_changes": "the inhibitor"}], "layer": "a layer of C₆H₆N from aniline, held by N–W bonds, in place of some of the face's OH", "equation": "aniline + OH* → C₆H₆N* + H₂O", "notation": "A star marks what is bound to the surface.", "method": {"slab": "The slab is a free film of fixed area, which a learned potential quenched from the melt, gave three split water molecules on top, and annealed. r²SCAN+rVV10 then relaxed it, and found no lower form in three anneals of 2 ps from 700 K. Its lower part is held, and its back is bare. For this record DFT relaxed all but the 41 held atoms of the slab's 105 (W₂₄H₆O₇₅), in a periodic cell of 13.00 by 13.00 Å at 120° (1.46 nm²) that is 30 Å high.", "dft": "Plane-wave PAW DFT, with a cutoff of 540 eV (around which the plane waves fade out), the Γ point alone, Gaussian smearing of 0.01 eV and a dipole correction. Each gas is one molecule in a box, at the same cutoff. Structures were converged on r²SCAN+rVV10's own forces, nearly always to 0.04 eV/Å, and to 0.1 unless a doubt says otherwise, by our optimiser, in which a learned potential only chooses the next point. Each energy is then a single point with a search for lower electronic states, magnetic ones included. The values in HSE06-D3(BJ), optB88-vdW and rev-vdW-DF2 are such single points on r²SCAN+rVV10's structures, and not those methods' own minima or saddles.", "form": "Its form is the product of a first reaction on the clean face: condensation of its N–H with the face's O–H group. Our rule on r²SCAN+rVV10's rates picked it as the likeliest to last, of the forms that were calculated.", "search": "Molecules were added one at a time, from 405 starts in all, which the potential PET-MAD (PET-MAD-S 1.6, learned from r²SCAN without spin), with D3(BJ) added, relaxed and ranked. In that search each took the lowest site that was left, and the earlier ones kept theirs, though DFT may have preferred other sites at each coverage. The best were also annealed from 450 K with a second learned potential. At each listed coverage DFT took a few steps from the best few of each search, and relaxed the lowest. A lower packing may exist."}, "known_errors": ["This method's transition states missed our check against measurements: r²SCAN+rVV10 put 18 of 19, mostly of small molecules on silicon and metals, lower against the gas than experiments do, and was off by 0.38 eV on average (76% of their mean size, or 3.7 decades in a rate at 250 °C), and rev-vdW-DF2 by 0.30 eV (59%). A second check judged r²SCAN+rVV10's mean errors by pass marks that we fixed beforehand. Its measurements are mostly of small molecules, and its desorptions mostly of weakly bound ones, near 200 K. The 55 free-energy barriers to desorption from metals were 22% off, mostly too high, which passes, but is no better than guessing one value for all (rev-vdW-DF2 was 30% off, mostly too low, and misses). Without Au and Ag r²SCAN+rVV10's error is 32%, which would miss. The 31 on bare oxides and graphite were 18% off, which passes (rev-vdW-DF2 was 29% off, and misses). The 20 prefactors of desorption were 1.5 decades off, mostly too high, which only just passes, but is no better than guessing one value for all. The 16 free-energy barriers to a first reaction on metals were 26% off, mostly too low, which misses (rev-vdW-DF2 was 26% off, mostly too low, and misses). The 14 free-energy barriers to a layer's decomposition on metals were 51% off, mostly too high, which misses, and is no better than guessing one value for all (rev-vdW-DF2 was 50% off, and misses). The worst was four times too high, in a perfect layer that left its fragments no free site, and 3 more layers gave no value. The 10 chances that a precursor reacts at a collision were 4.2 decades off, too high in 8, which misses, and is no better than guessing one value for all (rev-vdW-DF2 was 4.0 decades off, too high in 8, and misses). About half of those references are our estimates from the dose that saturates a face, whereas the calculation is for its best site. The 12 chances that H₂ or CH₄ reacts at a collision with a metal were 1.6 decades off, too high in 12, which passes (rev-vdW-DF2 was 1.0 decades off, too high in 10, and passes). The 43 full layers' densities were 27% off, which misses. On metals the outcome was right for 42 of 43 molecules that react on heating, and 18 of 27 that leave whole, which misses. Another 5 of its slowest cases hadn't ended. No rate was checked for a precursor of Mo, Ru or Hf, on a native oxide, or for any precursor on a layer.", "Of 30 random early layers that were searched again, twice as hard and from another seed, 28 (nine on conductors) were compared in r²SCAN+rVV10, as the other two had since been given another form. The full layer's count changed in 10 (36%), by one molecule in seven and by two in three, so its density is rough. At the same coverage the mean energy of adding moved by 0.05 eV on average (4% of its mean size), either way. The first molecule's moved by over 0.1 eV in five, and by 0.69 eV (32%) at most.", "This is one patch of 1.5 nm² of one glass, whose sites differ from each other and from other patches'. All of its W is W(VI), where a real native oxide has lower oxides and the metal beneath it, which can take or give electrons.", "Every molecule takes one form, that of the first on the clean face, and counts only if it lies about as close to the face as that. Later reactions, such as further bonds to the face or cross-links, are left out, as are the barriers to adding each molecule. The cell holds a whole number of molecules, so the density comes in steps of 0.68 per nm². A real layer has disorder and gaps that so small a cell can't show.", "Energies are electronic ones, extrapolated to no smearing, with no zero-point, thermal or entropy terms and no spin–orbit coupling. They hold for this slab and coverage, and the slab's size wasn't varied for this case.", "These are calculated steps on ideal slabs, and no forecast of whether or where a film grows, even where the methods agree. A rule that we built on such steps called 22 of 50 published cases of selective deposition rightly (44%), where always saying “no selectivity” gets 25."], "doubts": ["Some of these results are doubtful; see the notes after them."], "coverages": {"about": "An energy of adding is the equation's, for each molecule that was added since the row before, and is negative where that is favourable. Heights are those of each molecule's top atom above the clean face's four highest heavy atoms. The hidden share and the widest opening (a circle's diameter) are of the molecules' van der Waals spheres, seen from straight above. The spacing is the mean distance to the nearest molecule's foot. Charges are Bader's, for each molecule's largest fragment. All but the energies are r²SCAN+rVV10's.", "in_order": [{"molecules": 0, "per_nm2": 0.0, "protons_on_the_face": {"O–H": 6}, "dipole_e_Å": 0.36, "levels_from_the_vacuum_eV": {"highest_filled": -8.19, "lowest_empty": -5.36}}, {"molecules": 1, "per_nm2": 0.7, "energy_of_adding_eV": {"r²SCAN+rVV10": -0.05, "rev-vdW-DF2": -0.04, "optB88-vdW": -0.14, "HSE06-D3(BJ)": -0.15}, "bonds_to_the_face": {"N–W": {"for_each_molecule": 1.0, "mean_Å": 1.95}}, "hydrogen_bonds": {"its N–H to the face's O": {"for_each_molecule": 1.0, "mean_Å": 1.98}}, "heights_Å": [4.1], "spacing_Å": 13.0, "hidden_share": 0.19, "widest_opening_Å": 9.1, "charge_e": -0.23, "protons_on_the_face": {"O–H": 5}, "dipole_e_Å": 0.73, "levels_from_the_vacuum_eV": {"highest_filled": -6.09, "lowest_empty": -4.9}}, {"molecules": 2, "per_nm2": 1.4, "bonds_to_the_face": {"N–W": {"for_each_molecule": 1.0, "mean_Å": 1.96}}, "hydrogen_bonds": {"its N–H to the face's O": {"for_each_molecule": 1.0, "mean_Å": 2.14}}, "heights_Å": [3.4, 4.3], "spacing_Å": 3.4, "hidden_share": 0.36, "widest_opening_Å": 6.7, "charge_e": -0.27, "protons_on_the_face": {"O–H": 4}, "dipole_e_Å": 1.01, "levels_from_the_vacuum_eV": {"highest_filled": -5.8, "lowest_empty": -4.56}}, {"molecules": 3, "per_nm2": 2.0, "bonds_to_the_face": {"N–W": {"for_each_molecule": 1.0, "mean_Å": 1.98}}, "hydrogen_bonds": {"its N–H to the face's O": {"for_each_molecule": 0.3, "mean_Å": 2.2}}, "heights_Å": [3.3, 3.3, 4.3], "spacing_Å": 3.2, "hidden_share": 0.54, "widest_opening_Å": 6.2, "charge_e": -0.31, "protons_on_the_face": {"O–H": 3}, "dipole_e_Å": 1.08, "levels_from_the_vacuum_eV": {"highest_filled": -5.45, "lowest_empty": -4.48}}, {"molecules": 4, "per_nm2": 2.7, "is": "the full layer", "bonds_to_the_face": {"N–W": {"for_each_molecule": 1.0, "mean_Å": 1.97}}, "hydrogen_bonds": {"its N–H to the face's O": {"for_each_molecule": 0.5, "mean_Å": 1.96}}, "heights_Å": [3.4, 3.4, 4.3, 4.7], "spacing_Å": 3.6, "hidden_share": 0.68, "widest_opening_Å": 4.5, "charge_e": -0.31, "protons_on_the_face": {"O–H": 2}, "dipole_e_Å": 1.2, "levels_from_the_vacuum_eV": {"highest_filled": -5.33, "lowest_empty": -4.34}}, {"molecules": 5, "per_nm2": 3.4, "is": "one more than the full layer", "bonds_to_the_face": {"N–W": {"for_each_molecule": 1.0, "mean_Å": 1.97}}, "hydrogen_bonds": {"its N–H to the face's O": {"for_each_molecule": 0.4, "mean_Å": 1.87}}, "heights_Å": [3.2, 3.9, 4.6, 4.6, 4.9], "spacing_Å": 3.4, "hidden_share": 0.71, "widest_opening_Å": 4.7, "charge_e": -0.32, "protons_on_the_face": {"O–H": 1}, "dipole_e_Å": 1.41, "levels_from_the_vacuum_eV": {"highest_filled": -5.3, "lowest_empty": -4.11}}]}, "full_layer": {"criterion": "By our own criterion the layer is full once further molecules would each gain over 0.5 eV less than the first, on average. That is the least limit that we use.", "molecules": 4, "per_nm2": 2.7, "count_by_each_method_among_the_listed_coverages": {"r²SCAN+rVV10": 4, "rev-vdW-DF2": 4, "optB88-vdW": 4, "HSE06-D3(BJ)": 4}}, "values": [{"quantity": "the energy of adding the first molecule", "eV": {"r²SCAN+rVV10": -0.05, "rev-vdW-DF2": -0.04, "optB88-vdW": -0.14, "HSE06-D3(BJ)": -0.15}, "agreement": "The slab's 4 methods with dispersion agree on the sign, and span 0.11 eV, or 220% of r²SCAN+rVV10's value."}, {"quantity": "the mean energy of adding a molecule, up to the full layer", "eV": {"r²SCAN+rVV10": 0.0, "rev-vdW-DF2": 0.0, "optB88-vdW": -0.15, "HSE06-D3(BJ)": -0.1}, "agreement": "The slab's 4 methods with dispersion span 0.15 eV."}], "notes": ["HSE06-D3(BJ)'s values are less sure, since the program warned of the clean slab, the cell with 1 molecule, the cell with 2 molecules, the cell with 3 molecules, the cell with 4 molecules, the cell with 5 molecules and the layer with a hole (dispersion reference change)."], "structure": {"about": "The full layer as r²SCAN+rVV10 relaxed it, in Å, without the hydrogens on carbon. The vacuum lies along +z.", "cell_in_the_plane": [[13.0, 0.0], [-6.5, 11.26]], "molecules": ["N 7.11 4.62 16.69; C 7.71 5.03 17.88; C 7.89 4.10 18.91; C 8.53 4.47 20.08; C 9.00 5.77 20.24; C 8.83 6.70 19.22; C 8.19 6.33 18.04; H 7.13 3.60 16.62", "N 6.98 1.48 16.31; C 5.97 1.22 17.24; C 6.26 0.48 18.39; C 5.28 0.23 19.33; C 3.98 0.71 19.14; C 3.69 1.44 18.00; C 4.67 1.70 17.05; H 7.85 1.03 16.58", "N 10.43 3.71 16.66; C 11.24 4.46 17.50; C 11.85 3.87 18.62; C 12.70 4.61 19.42; C 12.96 5.95 19.13; C 12.34 6.55 18.04; C 11.48 5.82 17.23; H 10.19 2.82 17.10", "N 2.80 6.69 16.41; C 3.05 6.73 17.78; C 3.07 7.97 18.43; C 3.36 8.05 19.78; C 3.64 6.91 20.51; C 3.61 5.67 19.88; C 3.31 5.57 18.53; H 2.32 7.55 16.11"], "atoms_of_the_face_that_they_are_bonded_to": "W 2.93 5.29 15.08; W 6.82 1.87 14.33; W 5.99 5.50 15.34; W 10.21 3.70 14.70"}, "notes_on_the_results": {"doubts": ["By r²SCAN+rVV10 this form wouldn't be taken up in 100 s at 100 Pa and then stay for a second, between 100 and 300 °C, so the layer may not form.", "D3's coefficients for W switch near these structures, by a step of about 0.13 eV for each such atom, so HSE06-D3(BJ)'s values are less sure."]}, "run_times": ["search for a layer's packing with the learned potential PET-MAD and D3(BJ), 7 runs (118 to 196 atoms): 4 to 904 s each on 32 vCPUs (AMD EPYC, Intel Xeon).", "r²SCAN+rVV10 relaxation, with the learned potential PET-MAD choosing the steps, 14 runs (105 to 160 atoms): 28 to 598 s each on 16 vCPUs (AMD EPYC, Intel Xeon).", "r²SCAN+rVV10 single point, with a search for lower electronic states, 8 runs (105 to 160 atoms): 121 to 305 s each on 16 vCPUs (AMD EPYC, Intel Xeon).", "anneals by molecular dynamics, and relaxations with a learned potential, and not DFT, 5 runs (116 to 160 atoms): 130 to 168 s each on one shared H100.", "r²SCAN+rVV10 start of a relaxation, with the learned potential PET-MAD choosing the steps, 25 runs (116 to 160 atoms): 64 to 255 s each on 16 vCPUs (AMD EPYC).", "r²SCAN+rVV10 relaxation of a molecule in the DFT code, with the learned potential PET-MAD choosing the steps, 2 runs (3 to 14 atoms): 15 to 20 s each on 8 vCPUs (AMD EPYC).", "r²SCAN+rVV10 single point of a molecule in the DFT code, with a search for lower electronic states, 2 runs (3 to 14 atoms): 19 to 36 s each on 8 vCPUs (AMD EPYC).", "search for a layer's weakest molecule with the learned potential PET-MAD and D3(BJ) (157 atoms): 136 s on 16 vCPUs (AMD EPYC).", "rev-vdW-DF2 single point, with a search for lower electronic states, 7 runs (105 to 160 atoms): 58 to 106 s each on 16 vCPUs (AMD EPYC, Intel Xeon).", "optB88-vdW single point, with a search for lower electronic states, 7 runs (105 to 160 atoms): 64 to 91 s each on 16 vCPUs (AMD EPYC, Intel Xeon).", "HSE06-D3(BJ) single point, with a search for lower electronic states, 7 runs (105 to 160 atoms): 17 to 24 s each on one H200.", "rev-vdW-DF2 single point of a molecule in the DFT code, with a search for lower electronic states, 2 runs (3 to 14 atoms): 19 to 22 s each on 8 vCPUs (AMD EPYC).", "optB88-vdW single point of a molecule in the DFT code, with a search for lower electronic states, 2 runs (3 to 14 atoms): 20 to 22 s each on 8 vCPUs (AMD EPYC).", "HSE06-D3(BJ) single point of a molecule in the DFT code, with a search for lower electronic states, 2 runs (3 to 14 atoms): 24 to 27 s each on 8 vCPUs (AMD EPYC)."]}